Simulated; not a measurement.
{"material": "amorphous SiO₂/largely crystalline HfO₂ with an oxide layer of 50% Ge and 50% V, at 3.6×10¹⁴ cations/cm²", "family": "thinner and thicker dipole layers between amorphous silica and largely crystalline hafnia", "design": {"dopant": "V", "codopant": "Ge", "share": 50, "cations": 4}, "added_cations_1e14_per_cm2": {"Ge": 1.81, "V": 1.81}, "method": "Learned potentials made this structure. NEP89 quenched the two films, and PET-MAD relaxed them, and then, with every mass set to 25 u, melted the middle of the stack at 5000 K, held it at 3200 K for 4.5 ps, cooled it to 1400 K in 9 ps and then to 100 K, and relaxed it. r²SCAN at 500 eV (PAW, Γ point, dipole correction) then relaxed it for up to 12 steps, towards 0.12 eV/Å. Atoms tagged 0 stayed where the potentials put them, and those tagged 2 moved as one body. The undoped stacks' and crystalline oxides' values were calculated beforehand in the DFT code, with the same PAW files. A threshold shift is the vacuum step of a blank, which is the same stack with a layer of HfO₂, less this stack's. The blank's layer has as many cations as this one. What HSE06 adds to the blank is taken from a blank with eight. No cell was tested for whether bonds still join the silica to the hafnia.", "check_against_measurements": "At this dose the method failed its check. With La, Al and Y, mean shifts from the blank were 0.165 V off, where predicting no shift gives 0.166, though the three came out in the measured order. From the stack with no layer, which wasn't the check's zero, they were 0.05 V off. The measured values were interpolated or scaled from other doses, and the other elements and quantities are unchecked at this one. No measured shift was compared for Ge. No measured shift was compared for V.", "limits": "There is no silicon channel, gate metal or fixed charge, and the layer was put at the interface by hand. The potentials have no explicit long-range electrostatics. PET-MAD's energies favour large dipoles more than r²SCAN's do, so it probably exaggerates differences between layers. The slab's free faces can set its gap. The melt's height is fixed by an assumed volume for each oxide, which the added thickness mostly repeats.", "note": "This is one small glass. Its step scatters from glass to glass by 0.6 to 1.2 V, depending on the layer, so only the mean of many is a prediction. A state's shares are as the DFT code divides it among the atoms, and another division would give other shares.", "zero_of_the_shifts": "The blank only adds HfO₂ to HfO₂, which should shift nothing, yet its vacuum step lies 0.21 ± 0.05 V from that of the stack with no layer, for an unknown cause. So the zero of these shifts is unsure by about that much, and those from the blank were mostly more negative than the measured ones. This layer's mean shift is negative from the blank and positive from the stack with no layer, so the calculation doesn't show which way it moves a threshold.", "threshold_shift_of_all_cells_V": {"mean": -0.14, "standard_error": 0.072, "cells": 121, "mean_from_the_stack_with_no_layer": 0.063}, "r2SCAN": {"vacuum_step_hafnia_less_silica_eV": -1.835, "slab_gap_eV": 2.648, "highest_filled_state_shares": {"O": 0.94, "Si": 0.0, "Hf": 0.05, "V": 0.0, "Ge": 0.0}, "lowest_empty_state_shares": {"O": 0.28, "Si": 0.0, "Hf": 0.03, "V": 0.68, "Ge": 0.0}, "threshold_shift_V": 0.164, "largest_force_left_eV_per_angstrom": 2.095, "dopants": {"Ge": {"effective_coordination_number": 3.14, "oxygen_bond_angstrom": 1.834, "share_of_its_oxygens_on_Si": 0.71, "share_of_its_oxygens_on_Hf": 0.29}, "V": {"effective_coordination_number": 3.66, "oxygen_bond_angstrom": 1.697, "share_of_its_oxygens_on_Si": 0.12, "share_of_its_oxygens_on_Hf": 0.62}}, "Si_O_Si_bridges": 44, "oxygens_on_one_Si": 9, "O_O_bonds": 1}, "structure_from_the_learned_potentials": {"cell_angstrom": [10.5, 10.5, 28.0], "elements": "O Si O O O O O O O O O O O Si Si Si O O Si Si O O O O Si Si O Si Si O Si O Si O O O O Si O Si Si O O O Si O O O O O Si O O O O O O O Si O Si O Si O O Si Si Si Si O O O Hf O O Hf Hf O O O O O O O O O O O O Hf O O O Hf O Hf O O O O O O Hf O Hf O O Hf Hf Hf O O Hf O O O Hf Hf O O O O Hf O Hf Hf O Hf O Hf O Hf O O Hf Hf O O O Hf O O O Hf V Ge O O O O O V O O O Ge O", "tags": "0110011100010000110011011111000110010011100000101001011000011110001100111112112222211121222111121121222111221121222211221121212211222112221112121111111111111", "positions_angstrom": [[9.02, 7.674, 6.032], [3.967, 5.253, 15.349], [3.132, 7.419, 10.584], [6.569, 7.898, 8.642], [5.704, 0.952, 7.683], [8.804, 1.858, 12.911], [6.601, 6.312, 12.801], [2.163, 1.517, 10.051], [7.184, 9.766, 6.094], [5.627, 4.313, 5.466], [6.888, 3.154, 7.35], [10.498, 4.109, 12.713], [9.786, 10.264, 5.991], [10.114, 6.482, 6.37], [3.222, 9.884, 6.312], [6.782, 3.162, 5.722], [2.756, 4.523, 14.506], [3.014, 7.737, 13.063], [4.653, 4.762, 6.731], [9.652, 3.538, 6.006], [5.697, 6.083, 10.325], [1.865, 9.484, 9.676], [3.261, 10.345, 7.864], [5.711, 2.682, 9.73], [5.676, 5.47, 11.806], [1.923, 7.895, 9.631], [4.226, 0.398, 10.544], [9.889, 7.958, 11.262], [9.175, 4.836, 8.628], [6.327, 1.685, 5.232], [5.993, 0.391, 6.16], [6.746, 10.043, 9.988], [3.855, 9.129, 13.008], [0.166, 2.249, 5.865], [3.303, 5.57, 6.307], [9.687, 6.553, 12.063], [5.41, 5.811, 7.697], [2.508, 6.942, 6.724], [5.237, 9.163, 12.128], [5.514, 2.569, 11.354], [7.663, 8.895, 9.322], [2.224, 7.022, 8.316], [3.272, 8.268, 6.232], [9.987, 6.098, 7.962], [8.67, 9.215, 6.522], [1.891, 0.118, 5.691], [8.476, 8.269, 10.554], [4.352, 3.371, 7.568], [6.232, 1.211, 11.886], [10.084, 5.055, 5.56], [0.534, 0.724, 6.394], [9.926, 4.66, 10.112], [1.067, 7.062, 6.012], [2.751, 10.204, 12.376], [6.175, 3.929, 11.881], [8.748, 9.251, 8.144], [8.274, 3.358, 5.15], [9.363, 3.619, 7.59], [5.638, 2.512, 8.157], [3.961, 2.511, 11.849], [5.646, 10.386, 11.116], [4.114, 5.518, 12.204], [0.009, 5.234, 11.556], [4.597, 10.316, 5.592], [0.81, 0.624, 8.024], [6.348, 6.304, 8.897], [2.975, 1.229, 11.475], [2.929, 6.55, 11.926], [2.168, 0.381, 8.913], [7.698, 5.417, 8.892], [10.451, 9.208, 12.117], [0.444, 7.502, 10.121], [0.197, 7.464, 17.763], [0.171, 8.814, 19.26], [7.238, 8.874, 19.007], [1.961, 0.743, 22.417], [2.138, 10.11, 18.756], [3.807, 4.991, 16.963], [3.71, 7.142, 22.849], [3.71, 9.949, 22.789], [7.209, 9.951, 22.797], [7.212, 1.892, 22.847], [3.711, 4.699, 22.794], [7.081, 0.933, 18.879], [5.893, 6.504, 17.939], [0.313, 5.936, 19.078], [8.951, 4.746, 20.841], [5.372, 4.703, 14.71], [8.959, 7.467, 21.033], [8.96, 0.745, 22.419], [5.459, 9.994, 20.836], [5.771, 3.494, 17.145], [1.61, 5.65, 11.69], [5.387, 10.253, 18.729], [1.99, 8.729, 17.323], [1.961, 5.994, 22.421], [10.482, 2.511, 15.047], [4.02, 6.875, 15.446], [8.95, 9.994, 20.835], [8.768, 6.456, 17.765], [7.208, 4.702, 22.803], [5.46, 4.746, 20.84], [5.462, 0.744, 22.421], [1.694, 6.302, 17.065], [5.213, 4.695, 18.599], [3.816, 8.776, 19.228], [3.71, 1.89, 22.847], [0.211, 3.33, 21.321], [0.059, 2.36, 17.3], [2.048, 4.73, 18.503], [1.958, 4.741, 20.839], [0.143, 3.428, 19.142], [3.712, 8.579, 21.318], [1.961, 2.215, 21.03], [5.461, 7.467, 21.036], [1.958, 9.99, 20.834], [3.574, 7.251, 17.425], [9.064, 4.789, 18.785], [0.208, 9.949, 22.787], [0.211, 7.142, 22.847], [3.706, 0.757, 18.548], [0.511, 0.749, 18.459], [0.211, 8.579, 21.317], [7.556, 2.02, 15.219], [7.211, 3.335, 21.324], [8.973, 10.166, 18.6], [7.212, 7.143, 22.85], [3.711, 3.33, 21.321], [3.516, 6.105, 19.063], [7.236, 2.279, 17.311], [0.212, 1.89, 22.846], [8.959, 5.996, 22.424], [5.463, 2.217, 21.035], [8.916, 3.595, 17.162], [7.293, 7.684, 17.123], [5.462, 5.995, 22.425], [8.961, 2.218, 21.033], [0.209, 4.7, 22.792], [5.708, 0.772, 16.677], [1.373, 3.304, 13.826], [3.641, 3.542, 19.263], [1.96, 7.464, 21.032], [1.716, 1.759, 12.594], [7.21, 8.584, 21.321], [8.734, 2.707, 14.257], [6.884, 5.517, 14.355], [4.242, 9.741, 14.464], [8.937, 1.008, 17.152], [5.19, 8.838, 17.086], [1.678, 3.377, 17.017], [7.236, 3.805, 19.2], [5.531, 9.882, 15.705], [9.174, 8.807, 17.121], [7.393, 6.728, 15.425], [7.0, 9.332, 15.338], [0.821, 10.309, 13.275], [8.169, 4.377, 14.079]]}, "structure_after_r2SCAN": {"cell_angstrom": [10.5, 10.5, 28.0], "elements": "O Si O O O O O O O O O O O Si Si Si O O Si Si O O O O Si Si O Si Si O Si O Si O O O O Si O Si Si O O O Si O O O O O Si O O O O O O O Si O Si O Si O O Si Si Si Si O O O Hf O O Hf Hf O O O O O O O O O O O O Hf O O O Hf O Hf O O O O O O Hf O Hf O O Hf Hf Hf O O Hf O O O Hf Hf O O O O Hf O Hf Hf O Hf O Hf O Hf O O Hf Hf O O O Hf O O O Hf V Ge O O O O O V O O O Ge O", "tags": "0110011100010000110011011111000110010011100000101001011000011110001100111112112222211121222111121121222111221121222211221121212211222112221112121111111111111", "positions_angstrom": [[9.02, 7.674, 6.032], [3.843, 4.502, 15.397], [3.099, 7.397, 10.622], [6.569, 7.898, 8.642], [5.704, 0.952, 7.683], [8.788, 1.441, 13.194], [6.475, 6.081, 12.961], [2.208, 1.465, 10.096], [7.184, 9.766, 6.094], [5.627, 4.313, 5.466], [6.888, 3.154, 7.35], [10.452, 3.958, 12.661], [9.786, 10.264, 5.991], [10.114, 6.482, 6.37], [3.222, 9.884, 6.312], [6.782, 3.162, 5.722], [2.549, 3.847, 14.643], [3.156, 7.506, 13.124], [4.653, 4.762, 6.731], [9.652, 3.538, 6.006], [5.777, 6.102, 10.375], [1.851, 9.47, 9.669], [3.261, 10.345, 7.864], [5.612, 2.601, 9.743], [5.66, 5.351, 11.781], [1.913, 7.883, 9.633], [4.24, 0.25, 10.582], [9.896, 7.881, 11.283], [9.175, 4.836, 8.628], [6.327, 1.685, 5.232], [5.993, 0.391, 6.16], [6.786, 10.012, 10.008], [3.938, 8.929, 13.009], [0.166, 2.249, 5.865], [3.303, 5.57, 6.307], [9.659, 6.46, 12.07], [5.41, 5.811, 7.697], [2.508, 6.942, 6.724], [5.322, 9.059, 12.169], [5.462, 2.463, 11.364], [7.69, 8.863, 9.324], [2.224, 7.022, 8.316], [3.272, 8.268, 6.232], [9.987, 6.098, 7.962], [8.67, 9.215, 6.522], [1.891, 0.118, 5.691], [8.498, 8.229, 10.562], [4.352, 3.371, 7.568], [6.228, 1.138, 11.908], [10.084, 5.055, 5.56], [0.534, 0.724, 6.394], [9.919, 4.614, 10.105], [1.067, 7.062, 6.012], [2.836, 10.03, 12.441], [6.17, 3.818, 11.852], [8.748, 9.251, 8.144], [8.274, 3.358, 5.15], [9.363, 3.619, 7.59], [5.638, 2.512, 8.157], [3.928, 2.339, 11.941], [5.684, 10.3, 11.139], [4.076, 5.325, 12.063], [-0.005, 5.15, 11.554], [4.597, 10.316, 5.592], [0.81, 0.624, 8.024], [6.348, 6.304, 8.897], [2.993, 1.044, 11.495], [2.932, 6.423, 11.888], [2.168, 0.381, 8.913], [7.698, 5.417, 8.892], [10.506, 9.092, 12.173], [0.457, 7.44, 10.149], [-0.134, 6.856, 18.008], [-0.165, 8.215, 19.49], [6.89, 8.26, 19.235], [1.607, 0.105, 22.657], [1.793, 9.518, 19.008], [4.0, 3.674, 16.882], [3.356, 6.504, 23.089], [3.356, 9.311, 23.03], [6.855, 9.313, 23.037], [6.858, 1.254, 23.088], [3.357, 4.062, 23.035], [6.712, 0.338, 19.077], [5.525, 5.904, 18.175], [-0.062, 5.362, 19.345], [8.597, 4.108, 21.081], [5.176, 4.185, 14.559], [8.606, 6.83, 21.274], [8.606, 0.108, 22.66], [5.105, 9.356, 21.076], [5.427, 3.144, 17.203], [1.577, 5.58, 11.73], [5.024, 9.653, 18.983], [1.636, 8.145, 17.545], [1.607, 5.356, 22.662], [10.251, 2.261, 15.258], [3.702, 6.028, 15.853], [8.596, 9.357, 21.075], [8.435, 5.864, 17.966], [6.855, 4.064, 23.043], [5.106, 4.108, 21.08], [5.108, 0.107, 22.661], [1.446, 5.654, 17.389], [4.911, 4.159, 18.958], [3.464, 8.158, 19.438], [3.357, 1.252, 23.087], [-0.142, 2.693, 21.562], [-0.217, 1.837, 17.508], [1.667, 4.117, 18.886], [1.604, 4.104, 21.079], [-0.226, 2.827, 19.388], [3.359, 7.942, 21.558], [1.608, 1.577, 21.27], [5.107, 6.829, 21.276], [1.604, 9.353, 21.074], [3.212, 6.773, 17.677], [8.716, 4.215, 19.022], [-0.145, 9.312, 23.027], [-0.142, 6.504, 23.087], [3.359, 0.147, 18.744], [0.194, 0.148, 18.574], [-0.143, 7.941, 21.557], [7.286, 1.573, 15.434], [6.857, 2.698, 21.564], [8.631, 9.555, 18.861], [6.858, 6.506, 23.09], [3.358, 2.693, 21.561], [3.233, 5.436, 19.121], [6.958, 1.669, 17.501], [-0.141, 1.253, 23.086], [8.606, 5.358, 22.665], [5.109, 1.58, 21.275], [8.618, 3.05, 17.385], [6.966, 7.09, 17.371], [5.108, 5.357, 22.665], [8.607, 1.581, 21.273], [-0.144, 4.062, 23.032], [5.395, 0.302, 16.871], [1.056, 2.914, 13.826], [3.346, 2.95, 19.505], [1.607, 6.827, 21.272], [1.594, 1.442, 12.607], [6.856, 7.946, 21.561], [8.505, 2.3, 14.515], [6.69, 5.07, 14.385], [4.259, 9.368, 14.546], [8.581, 0.498, 17.435], [4.81, 8.318, 17.256], [1.457, 2.783, 17.419], [6.831, 3.176, 19.335], [5.333, 9.385, 15.936], [8.86, 8.232, 17.398], [6.962, 6.115, 15.683], [6.826, 8.792, 15.73], [0.932, 10.07, 13.376], [8.035, 3.974, 14.206]]}, "run_times": ["melt and quench of 2 cells with the learned potential PET-MAD, 64 runs (157 atoms): 1,964 to 4,456 s each on 4 vCPUs (AMD EPYC, Intel Xeon).", "r²SCAN relaxation, 128 runs (157 atoms): 90 to 927 s each on 16 vCPUs (AMD EPYC, Intel Xeon).", "HSE06 single point, 4 runs (157 atoms): 409 to 701 s each on 16 vCPUs (AMD EPYC)."]}